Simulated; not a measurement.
{"formula": "MgF2", "space_group": "I4_1/amd", "property": "relaxed structure and formation energy", "method": {"name": "r²SCAN", "program": "dft", "known_error": "On oxides and halides in our tests, it missed measured formation enthalpies by 0.07 eV per atom and volumes by 1% on average. Its competing phases and elements may have used any of our builds. Put on one zero, their energies agreed within 0.13 meV per atom in nine of ten, but about one magnetic run in fifty ended in another state."}, "notes": ["A learned potential took the relaxation's first steps, and DFT finished it. No distortion of lower symmetry was looked for, except any that an order of spins or orbitals brings, so the crystal may be unstable against one.", "The hull is built from a list of measured and predicted phases of these elements, in the same method. Most of those were relaxed by a learned potential and then loosely by DFT, which in a few left the potential's cell as it was.", "The formation energy is relative to hcp Mg and F₂ molecules.", "The gap of a halide in r²SCAN is typically 25 to 35% too narrow, by our tests."], "structure": {"origin_choice": 2, "cell": {"a": 3.879, "c": 9.546}, "sites": [["Mg", "4a", 0, 0.75, 0.125], ["F", "8e", 0, 0.25, 0.0861]], "relaxed_in": "r²SCAN", "before_relaxation": {"source": "a calculated one from the Alexandria database", "space_group": "I4_1/amd", "origin_choice": 2, "cell": {"a": 3.925, "c": 9.769}, "sites": [["Mg", "4a", 0, 0.75, 0.125], ["F", "8e", 0, 0.25, 0.0846]]}}, "values": {"formation_energy_eV_per_atom": -3.794, "energy_above_hull_meV_per_atom": 41, "cohesive_energy_eV_per_atom": 4.95, "band_gap_eV": 8.03, "gap_is_direct": false, "least_direct_gap_eV": 8.38, "density_g_per_cm3": 2.88, "volume_Å3_per_atom": 11.97, "magnetic_order": "none", "dimensions_of_bonding": 3, "is_polar": false, "nearest_neighbours_Å": {"Mg–F": 1.97}, "neighbours": {"Mg": "6 F (4 at 1.97 and 2 at 2.02 Å) [MgF₆ octahedron, angles 79 to 101°]", "F": "3 Mg (2 at 1.97 and 1 at 2.02 Å)"}, "shortest_distances_of_other_pairs_Å": {"Mg–Mg": 3.08}, "lowest_mixture_of_other_formulas": [{"formula": "F2", "space_group": "C2/c", "share_of_atoms": 0.667, "formation_energy_eV_per_atom": -0.048, "structure_is_from": "the Materials Project"}, {"formula": "Mg", "share_of_atoms": 0.333}], "energy_above_that_mixture_meV_per_atom": -3762}, "measured": ["Measured on MgF2 (P42/mnm): band gap 12.4 eV (reflectance).", "Measured on MgF2 (P42/mnm): band gap 12.2 eV.", "Measured on MgF2 (P42/mnm): cohesive energy 336.82 kcal/mol (single crystal, atomization enthalpy at 298.15 K).", "Measured on MgF2 (P42/mnm): cohesive energy 363.7 kcal/mol (298 K).", "Measured on MgF2 (P42/mnm): density 3.18 g/cm³ (Irtran 1).", "Measured on MgF2 (sellaite, P42/mnm): density 3.148 g/cm³ (artificial material).", "Measured on MgF2 (P42/mnm): density 3.148 g/cm³ (theoretical density).", "Measured on MgF2 (sellaite, P42/mnm): formation enthalpy -1124.2 kJ/mol (298.15 K).", "Measured on MgF2 (P42/mnm): formation enthalpy -268.4 kcal/mol (single crystal, 298.15 K, reaction calorimetry).", "Measured on MgF2 (rutile, P42/mnm): formation enthalpy -1124 kJ/mol.", "Measured on MgF2 (P42/mnm): optical gap 11.8 eV (single crystal, approximate one-photon absorption edge).", "Measured on MgF2 (P42/mnm): volume 10.73 Å³/atom (diffraction).", "Measured on MgF2 (P42/mnm): volume 10.87 Å³/atom (diffraction)."], "notes_on_the_results": {"notes": ["Through its 6 F, Mg shares edges with 4 Mg, and corners with 4 Mg (Mg–F–Mg 158°).", "The crystal lies 41 meV per atom above another structure of this formula, one from the Materials Project in space group P4_2/mnm. That structure has a formation energy of −3.835 eV per atom and 10.8 Å³ per atom, and is listed with 6 atoms in its primitive cell. On its own mesh of k-points, that structure's gap is 8.1 eV in r²SCAN.", "No moments survive from a start with parallel spins.", "The band gap is indirect, from a point near k = (0.46, 0.46, 0) to Γ. The least direct gap lies at Γ. Here k is in the reciprocal axes of the conventional cell."]}, "run_times": {"relaxation_and_ground_state": ["The learned potential PET-MAD, first guess at the structure, which DFT may not use (6 atoms): 15 s on 4 vCPUs (Intel Xeon).", "r²SCAN single point, 2 runs (6 atoms): 6 s (147 k-points, spin-polarised) and 6 s (512 k-points) on 4 vCPUs (AMD EPYC).", "r²SCAN relaxation (6 atoms, 147 k-points, 5 steps): 7 s on 4 vCPUs (AMD EPYC).", "r²SCAN single point with band energies, 3 runs (6 atoms, 147 k-points): from 5 s (bands at 10 k-points) to 6 s (bands at 14 k-points) on 4 vCPUs (AMD EPYC), summing to 17 s.", "Together these used 3.4 vCPU-minutes."]}}